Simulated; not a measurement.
{"formula": "MgSiO3", "space_group": "Pnma", "property": "effective masses", "method": {"name": "r²SCAN without spin–orbit coupling or phonons, as the bare bands' conductivity masses, averaged over each edge's carriers at 300 K", "program": "The DFT code and BoltzTraP2 26.3.1", "known_error": "In our tests against HSE06 with spin–orbit coupling, r²SCAN's mean masses were 8% off for the electrons of 12 semiconductors and 13% off for the holes of nine, which were mostly too light."}, "notes": ["A carrier's mass is the harmonic mean over directions.", "The distance to the next band is the least at one k-point, among the states within 0.1 eV of the edge.", "Coordinates of k are in the reciprocal axes of the conventional cell.", "The remaining notes are on the crystal's structure and ground state.", "The measured crystal that matches it was made under high pressure, and may be only metastable at normal pressure.", "A real form can lie above another if it is made at high pressure or temperature. DFT can also misrank two forms, as r²SCAN puts rutile above anatase, and hcp Co above bcc.", "The gap in r²SCAN is typically 20 to 30% too narrow, by our tests."], "structure": {"cell": {"a": 4.933, "b": 6.899, "c": 4.774}, "sites": [["Mg", "4c", 0.0576, 0.25, 0.4849], ["Si", "4a", 0, 0, 0], ["O", "4c", 0.466, 0.25, 0.6034], ["O", "8d", 0.2015, 0.5534, 0.6965]], "relaxed_in": "r²SCAN", "starting_structure": "a measured one from the Crystallography Open Database"}, "values": {"electron_mass_mₑ": 0.46, "electron_masses_by_direction_mₑ": {"along a": 0.45, "along b": 0.45, "along c": 0.47}, "electron_density_of_states_mass_mₑ": 0.45, "effective_density_of_conduction_states_at_300_K_per_cm3": 7.5e+18, "conduction_bottom_at": "Γ", "distance_to_the_next_conduction_band_eV": 2.28, "hole_mass_mₑ": 2.1, "hole_masses_by_direction_mₑ": {"along b": 1.1, "along a": 3.4, "along c": 6.1}, "hole_density_of_states_mass_mₑ": 4.4, "effective_density_of_valence_states_at_300_K_per_cm3": 2.3e+20, "valence_top_at": "near k = (0, 0.33, 0)", "distance_to_the_next_valence_band_eV": 0.02}, "ground_state": {"method": "r²SCAN", "program": "dft", "energy_above_hull_meV_per_atom": 201, "magnetic_order": "none"}, "notes_on_the_results": {"notes": ["The remaining notes are on the crystal's structure and ground state.", "The crystal lies 201 meV per atom above another structure of this formula, a measured one (COD 1548551) in space group P2_1/c."]}, "run_times": {"this_property": ["r²SCAN single point with band energies, 6 runs (20 atoms, 72 k-points): from 5 s (bands at 72 k-points) to 10 s (bands at 253 k-points) on 16 vCPUs (AMD EPYC), summing to 46 s.", "BoltzTraP2, band interpolation and Boltzmann transport (20 atoms, 9 bands, 823 irreducible k-points): 31 s on 4 vCPUs (Intel Xeon).", "Together these used 14 vCPU-minutes."]}}